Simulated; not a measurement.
{"subject": "A step of wet etching: the Si–As bond of Si(OH)₃–AsH₂, attacked in water by F⁻, with 3 further water molecules", "context": "The cluster is a free molecule that stands for one site of arsenic-doped silicon, with no lattice to hold it. The etchant is met in ammonium fluoride and buffered HF. Clusters and etchants are crossed systematically, so this needn't be a workable etch, and one step's rate isn't a film's etch rate.", "cluster_smiles": "O[Si:1](O)(O)[AsH2:2]", "etchant_smiles": "[F-:3]", "numbered_atoms": "1 is the centre, 2 leaves it, and 3 or an atom like it attacks. Protons on N, O, S and halogens are free to move, so the names are of the starting forms.", "total_charge": -1, "method": {"search": "A learned potential (OrbMol-v2), with a correction for the solvent that we fitted to DFT, searched at random for the complexes, intermediates and saddles, with protons passing directly or by way of the other molecules. It kept only paths on which the named etchant breaks the named bond, though a water may bind the centre too, and which leave the cluster's other bonds whole. So an attack by another of the molecules, on another bond or on a capping group may be faster. Most of that search ran on a quicker network that we taught to copy the potential, which then refined the lowest. All structures are closed shells, so no path by way of radicals, or of the solid's own electrons and holes, was searched.", "structures_and_vibrations": "B3LYP-D4 in PySCF, in a C-PCM continuum of water with SMD's radii (but at least 2 Å for metals), then converged the lowest candidates, followed each saddle downhill to both its ends by relaxations in short steps, and gave the vibrations, by differences of its forces. Its basis is def2-SVP on H to F, and def2-TZVP on heavier atoms without the main groups' f functions, with diffuse functions on N, chalcogens and halogens. Every structure, vibration and energy here is from DFT or beyond. ", "energies": "Final energies are single points by PySCF, in the def2-TZVPD basis with density fitting, in SMD's continuum of water at 25 °C, with SMD18's radii for Br and I and at least 2 Å for each metal. Elements past Kr have def2's scalar-relativistic core potentials, and there is no other relativity, no spin–orbit coupling and no counterpoise correction. The second continuum is C-PCM, with 1.2 times the van der Waals radii (1.32 Å for H, and at least 2.4 Å for metals) and no surface tensions. The values in a vacuum are on the same structures. There most ions with two or more negative charges don't bind their last electrons, which only the basis holds in. CCSD(T) is a composite estimate of its basis limit in a vacuum, with ωB97M-V's solvation energy added: Hartree–Fock in quadruple zeta, MP2's correlation extrapolated from triple and quadruple zeta (both by PySCF), and Psi4's DLPNO-CCSD(T) less its local MP2 in triple zeta, with its normal cut-offs, but for a tight one on pairs and looser ones on triples. The bases are jun-cc-pV(n+d)Z for H, B to F and Al to Cl, cc-pwCVnZ for the d block, and aug-cc-pwCVnZ less its highest diffuse shell for the heavier p block, with core potentials from Cu on. The d block's outer cores and the heavier p block's d shells are correlated, and other cores are frozen. On 14 small reactions of ours, the local approximation was 0.014 eV (0.6% of their mean size) from canonical CCSD(T) on average, and at most 0.04 eV (3%), and bound every complex a little too weakly.", "charges_and_bond_orders": "Charges, Wiberg's bond orders (both in intrinsic atomic orbitals) and frontier levels are ωB97M-V's in SMD. Atoms are numbered by their lines in that point's own structure, and angles are in degrees.", "free_energies": "A free energy adds to each method's energy the zero-point and thermal terms of a rigid rotor and harmonic oscillator, with Grimme's free-rotor entropy for soft modes, at 1 mol/L. Each state is the lowest arrangement that was found for it, with no symmetry number or entropy of conformers, so values are for one bond. Changes of conformer and of hydrogen bonds, the moves of protons away from an intermediate's centre or within the reactants' and products' complexes, and a metal's uptake of water are all taken to be fast.", "barriers_and_rates": "The barrier is the largest rise in free energy along the path, from the separate reactants, their complex, or any intermediate that is reached before that rise's top. B3LYP-D4, with estimated thermal terms, judges which minima off the path are so reached. But where such a minimum seemed deep enough to raise the barrier, and its way in lay within about 30 kJ/mol of that top, ωB97M-V at 25 °C settles it for all methods. Every method's barrier is along the path that is lowest by ωB97M-V, which needn't be its own lowest. Rates are Eyring's, with no tunnelling or recrossing. The continuum is that of pure water at 25 °C at every temperature, which is a rough stand-in for a hot or concentrated bath, and its own entropy is counted in the energy. Bringing molecules together costs a gas's entropy here, so a barrier from the separate reactants probably grows too fast with temperature, by roughly 15 kJ/mol in 100 K, and these rates give no reliable activation energy."}, "known_errors": "These calculations missed their check against measurements, in every method. On 31 measured rates of molecules in water, ωB97M-V's barriers are 13 kJ/mol (17%) off on average, which is over a hundredfold in rate. It orders 49 of 53 clearly different pairs of molecules' rates rightly, but its differences are about as far off as the measured ones are large. Against 19 etch rates of Si, Ge and their compounds, each taken as one site's barrier, it's 27 kJ/mol (30%) off, and orders only 16 of 21 clear pairs rightly, so it doesn't predict selectivities. Its 22 activation energies are 30 kJ/mol (51%) too low on average. No molecule tested an oxidation, fluoride's attack on Si, or any bond of Si or Ge but Si–O, and nothing tested HfO₂, ZrO₂, a low-k film or any III–V compound but AlN. In our own tests, three new searches in place of the one, with an earlier and less thorough way of following them up, moved 102 barriers by 4 kJ/mol (6%) on average, 13 of them by over 10, and by at most 26. Converging and vibrating the structures again in a triple-zeta basis on every atom moved 21 smaller cases' barriers by 1.2 kJ/mol (1.4%) on average, and by at most 4. The forces leave out the grid's response. Adding it, on a finer grid, moved 34 structures' free energies by 0.3 kJ/mol on average (0.4% of a typical barrier), and by at most 3.", "separate_reactants": {"about": "The zero of every level is the cluster alone at 1 mol/L, and the etchant together with its waters at 1 mol/L, each in the continuum.", "cluster": {"centre": "Si2", "centre's_charge": 1.63, "centre's_neighbours": [{"atoms": "Si2–As5", "group": "AsH₂, which leaves", "length_ang": 2.366, "bond_order": 0.91, "charge": -0.13}, {"atoms": "Si2–O1", "group": "OH", "length_ang": 1.647, "bond_order": 0.74, "charge": -0.92, "hydrogen_bonds_accepted": 0, "angle_from_the_leaving_atom": 111}, {"atoms": "Si2–O3", "group": "OH", "length_ang": 1.651, "bond_order": 0.73, "charge": -0.92, "hydrogen_bonds_accepted": 0, "angle_from_the_leaving_atom": 109}, {"atoms": "Si2–O4", "group": "OH", "length_ang": 1.643, "bond_order": 0.74, "charge": -0.91, "hydrogen_bonds_accepted": 0, "angle_from_the_leaving_atom": 117}], "highest_filled_eV": -9.223, "lowest_empty_eV": 0.701}, "etchant_with_its_waters": {"molecules": "F⁻ + 3 H₂O", "highest_filled_eV": -11.043, "imaginary_modes_counted_as_real_per_cm": ["44i"]}}, "mechanism": "associative: the centre takes a new group, and the bond breaks afterwards", "lowest_path_found": [{"point": "the reactants' complex", "molecules": "AsSiH₅O₃ + F⁻ + 3 H₂O", "free_energy_at_25_C_kJ_per_mol": {"ωB97M-V": 14.7, "PBE0-D3(BJ)": 10.2, "r²SCAN-D4": 5.9, "LC-ωPBE-D3(BJ)": 18.0, "ωB97M-V in C-PCM": 4.0}, "energy_without_thermal_terms_by_ωB97M-V_kJ_per_mol": -59.7, "centre": "Si2", "centre's_charge": 1.6, "centre's_neighbours": [{"atoms": "Si2–As5", "group": "AsH₂, which leaves", "length_ang": 2.366, "bond_order": 0.9, "charge": -0.14}, {"atoms": "Si2–O1", "group": "OH", "length_ang": 1.648, "bond_order": 0.75, "charge": -0.95, "hydrogen_bonds_accepted": 0, "angle_from_the_leaving_atom": 116}, {"atoms": "Si2–O3", "group": "OH", "length_ang": 1.639, "bond_order": 0.78, "charge": -0.96, "hydrogen_bonds_accepted": 0, "angle_from_the_leaving_atom": 106}, {"atoms": "Si2–O4", "group": "OH", "length_ang": 1.643, "bond_order": 0.76, "charge": -0.95, "hydrogen_bonds_accepted": 0, "angle_from_the_leaving_atom": 105}], "imaginary_modes_counted_as_real_per_cm": ["14i"]}, {"point": "saddle 1", "what": "Between the two ends of its descents, Si2–F6 forms.", "unstable_mode_per_cm": "135i", "that_mode_mostly_changes": ["Si2–F6"], "free_energy_at_25_C_kJ_per_mol": {"ωB97M-V": 38.8, "PBE0-D3(BJ)": 45.9, "r²SCAN-D4": 35.8, "LC-ωPBE-D3(BJ)": 48.2, "ωB97M-V in C-PCM": 34.7}, "energy_without_thermal_terms_by_ωB97M-V_kJ_per_mol": -39.9, "centre": "Si2", "centre's_charge": 1.61, "centre's_neighbours": [{"atoms": "Si2–As5", "group": "AsH₂, which leaves", "length_ang": 2.38, "bond_order": 0.86, "charge": -0.17}, {"atoms": "Si2–O1", "group": "OH", "length_ang": 1.669, "bond_order": 0.71, "charge": -0.92, "hydrogen_bonds_accepted": 0, "angle_from_the_leaving_atom": 120}, {"atoms": "Si2–O3", "group": "OH", "length_ang": 1.651, "bond_order": 0.74, "charge": -0.93, "hydrogen_bonds_accepted": 0, "angle_from_the_leaving_atom": 116}, {"atoms": "Si2–O4", "group": "OH", "length_ang": 1.695, "bond_order": 0.65, "charge": -0.95, "hydrogen_bonds_accepted": 0, "angle_from_the_leaving_atom": 102}, {"atoms": "Si2–F6", "group": "F", "length_ang": 2.209, "bond_order": 0.21, "charge": -0.66, "hydrogen_bonds_accepted": 2, "angle_from_the_leaving_atom": 80}]}, {"point": "intermediate 1", "what": "an adduct", "molecules": "AsSiH₅O₃F⁻ + 3 H₂O", "free_energy_at_25_C_kJ_per_mol": {"ωB97M-V": 30.3, "PBE0-D3(BJ)": 34.2, "r²SCAN-D4": 27.6, "LC-ωPBE-D3(BJ)": 38.5, "ωB97M-V in C-PCM": 18.3}, "energy_without_thermal_terms_by_ωB97M-V_kJ_per_mol": -52.8, "centre": "Si2", "centre's_charge": 1.64, "centre's_neighbours": [{"atoms": "Si2–As5", "group": "AsH₂, which leaves", "length_ang": 2.406, "bond_order": 0.83, "charge": -0.2}, {"atoms": "Si2–O1", "group": "OH", "length_ang": 1.699, "bond_order": 0.66, "charge": -0.88, "hydrogen_bonds_accepted": 1, "angle_from_the_leaving_atom": 122}, {"atoms": "Si2–O3", "group": "OH", "length_ang": 1.693, "bond_order": 0.67, "charge": -0.89, "hydrogen_bonds_accepted": 1, "angle_from_the_leaving_atom": 119}, {"atoms": "Si2–O4", "group": "OH", "length_ang": 1.75, "bond_order": 0.57, "charge": -0.91, "hydrogen_bonds_accepted": 1, "angle_from_the_leaving_atom": 94}, {"atoms": "Si2–F6", "group": "F", "length_ang": 1.773, "bond_order": 0.45, "charge": -0.67, "hydrogen_bonds_accepted": 0, "angle_from_the_leaving_atom": 87}]}, {"point": "saddle 2", "what": "Between the two ends of its descents, Si2–As5 breaks.", "unstable_mode_per_cm": "113i", "that_mode_mostly_changes": ["Si2–As5"], "free_energy_at_25_C_kJ_per_mol": {"ωB97M-V": 24.6, "PBE0-D3(BJ)": 29.2, "r²SCAN-D4": 22.1, "LC-ωPBE-D3(BJ)": 40.5, "ωB97M-V in C-PCM": 11.7}, "energy_without_thermal_terms_by_ωB97M-V_kJ_per_mol": -50.7, "note": "By ωB97M-V, with the thermal terms, it lies under a neighbouring minimum, and so is no barrier from that side.", "centre": "Si2", "centre's_charge": 1.86, "centre's_neighbours": [{"atoms": "Si2–As5", "group": "AsH₂, which leaves", "length_ang": 3.002, "bond_order": 0.33, "charge": -0.58}, {"atoms": "Si2–O1", "group": "OH", "length_ang": 1.657, "bond_order": 0.73, "charge": -0.92, "hydrogen_bonds_accepted": 0, "angle_from_the_leaving_atom": 85}, {"atoms": "Si2–O3", "group": "OH", "length_ang": 1.637, "bond_order": 0.77, "charge": -0.93, "hydrogen_bonds_accepted": 0, "angle_from_the_leaving_atom": 88}, {"atoms": "Si2–O4", "group": "OH", "length_ang": 1.67, "bond_order": 0.69, "charge": -0.89, "hydrogen_bonds_accepted": 1, "angle_from_the_leaving_atom": 83}, {"atoms": "Si2–F6", "group": "F", "length_ang": 1.655, "bond_order": 0.54, "charge": -0.63, "hydrogen_bonds_accepted": 0, "angle_from_the_leaving_atom": 176}], "other_imaginary_modes_counted_as_real_per_cm": ["28i"]}, {"point": "intermediate 2", "what": "an intermediate with the bond broken and a new group on the centre", "molecules": "SiH₃O₃F + AsH₂⁻ + 3 H₂O", "free_energy_at_25_C_kJ_per_mol": {"ωB97M-V": -3.5, "PBE0-D3(BJ)": -4.3, "r²SCAN-D4": -12.0, "LC-ωPBE-D3(BJ)": 10.2, "ωB97M-V in C-PCM": -20.3}, "energy_without_thermal_terms_by_ωB97M-V_kJ_per_mol": -71.5, "centre": "Si2", "centre's_charge": 1.99, "centre's_neighbours": [{"atoms": "Si2–As5", "group": "AsH₂, which leaves", "length_ang": 4.354, "bond_order": 0, "charge": -0.63}, {"atoms": "Si2–O1", "group": "OH", "length_ang": 1.62, "bond_order": 0.79, "charge": -0.95, "hydrogen_bonds_accepted": 0, "angle_from_the_leaving_atom": 82}, {"atoms": "Si2–O3", "group": "OH", "length_ang": 1.622, "bond_order": 0.78, "charge": -0.95, "hydrogen_bonds_accepted": 0, "angle_from_the_leaving_atom": 58}, {"atoms": "Si2–O4", "group": "OH", "length_ang": 1.62, "bond_order": 0.78, "charge": -0.95, "hydrogen_bonds_accepted": 0, "angle_from_the_leaving_atom": 85}, {"atoms": "Si2–F6", "group": "F", "length_ang": 1.618, "bond_order": 0.6, "charge": -0.6, "hydrogen_bonds_accepted": 0, "angle_from_the_leaving_atom": 167}]}, {"point": "saddle 3", "what": "Between the two ends of its descents, H12 moves from O4 to As5.", "unstable_mode_per_cm": "1158i", "that_mode_mostly_changes": ["O4–H12", "As5–H12"], "free_energy_at_25_C_kJ_per_mol": {"ωB97M-V": 13.2, "PBE0-D3(BJ)": 10.2, "r²SCAN-D4": -5.1, "LC-ωPBE-D3(BJ)": 26.6, "ωB97M-V in C-PCM": -2.0}, "energy_without_thermal_terms_by_ωB97M-V_kJ_per_mol": -50.9, "centre": "Si2", "centre's_charge": 1.97, "centre's_neighbours": [{"atoms": "Si2–As5", "group": "AsH₂, which leaves", "length_ang": 4.011, "bond_order": 0, "charge": -0.44}, {"atoms": "Si2–O1", "group": "OH", "length_ang": 1.624, "bond_order": 0.78, "charge": -0.94, "hydrogen_bonds_accepted": 0, "angle_from_the_leaving_atom": 137}, {"atoms": "Si2–O3", "group": "OH", "length_ang": 1.652, "bond_order": 0.7, "charge": -0.9, "hydrogen_bonds_accepted": 1, "angle_from_the_leaving_atom": 67}, {"atoms": "Si2–O4", "group": "OH", "length_ang": 1.602, "bond_order": 0.86, "charge": -0.99, "hydrogen_bonds_accepted": 1, "angle_from_the_leaving_atom": 44}, {"atoms": "Si2–F6", "group": "F", "length_ang": 1.619, "bond_order": 0.61, "charge": -0.59, "hydrogen_bonds_accepted": 0, "angle_from_the_leaving_atom": 120}], "other_changing_bonds": [{"atoms": "O4–H12", "length_ang": 1.219, "bond_order": 0.41}, {"atoms": "As5–H12", "length_ang": 1.855, "bond_order": 0.5}]}, {"point": "the products' complex", "molecules": "SiH₂O₃F⁻ + AsH₃ + 3 H₂O", "free_energy_at_25_C_kJ_per_mol": {"ωB97M-V": -51.3, "PBE0-D3(BJ)": -41.5, "r²SCAN-D4": -54.2, "LC-ωPBE-D3(BJ)": -39.8, "ωB97M-V in C-PCM": -46.8}, "energy_without_thermal_terms_by_ωB97M-V_kJ_per_mol": -115.0, "centre": "Si2", "centre's_charge": 1.92, "centre's_neighbours": [{"atoms": "Si2–As5", "group": "AsH₃, which leaves", "length_ang": 3.97, "bond_order": 0, "charge": 0.1}, {"atoms": "Si2–O1", "group": "OH", "length_ang": 1.643, "bond_order": 0.74, "charge": -0.96, "hydrogen_bonds_accepted": 0}, {"atoms": "Si2–O3", "group": "O", "length_ang": 1.577, "bond_order": 0.99, "charge": -1.09, "hydrogen_bonds_accepted": 2}, {"atoms": "Si2–O4", "group": "OH", "length_ang": 1.658, "bond_order": 0.7, "charge": -0.93, "hydrogen_bonds_accepted": 0}, {"atoms": "Si2–F6", "group": "F", "length_ang": 1.63, "bond_order": 0.58, "charge": -0.61, "hydrogen_bonds_accepted": 0}]}], "barrier": {"at_25_C_kJ_per_mol": {"ωB97M-V": 38.8, "PBE0-D3(BJ)": 45.9, "r²SCAN-D4": 35.8, "LC-ωPBE-D3(BJ)": 48.2, "ωB97M-V in C-PCM": 34.7}, "range_over_the_methods_kJ_per_mol": 13.5, "that_range_as_percent_of_ωB97M-V's_barrier": 35, "by_ωB97M-V_it_runs": "from the separate reactants to saddle 1", "its_parts_by_ωB97M-V_kJ_per_mol": {"energy_in_a_vacuum": -131.3, "the_continuum": 91.5, "zero_point_energy": 16.8, "thermal_enthalpy": -5.2, "minus_T_times_entropy": 67.0}, "the_same_rise_by_the_structures'_B3LYP-D4_kJ_per_mol": 53.3}, "rates": [{"celsius": 25, "barrier_by_ωB97M-V_kJ_per_mol": 38.8, "log10_of_the_rate_per_second_with_1_mol_per_L_of_etchant": {"ωB97M-V": 6.0, "PBE0-D3(BJ)": 4.8, "r²SCAN-D4": 6.5, "LC-ωPBE-D3(BJ)": 4.3, "ωB97M-V in C-PCM": 6.7}, "log10_of_the_dilute_rate_constant_from_the_separate_reactants_by_ωB97M-V_L_per_mol_s": 6.0}, {"celsius": 80, "barrier_by_ωB97M-V_kJ_per_mol": 50.7, "log10_of_the_rate_per_second_with_1_mol_per_L_of_etchant": {"ωB97M-V": 5.4, "PBE0-D3(BJ)": 4.3, "r²SCAN-D4": 5.8, "LC-ωPBE-D3(BJ)": 4.0, "ωB97M-V in C-PCM": 6.0}}], "net_reaction": {"about": "That bond's reaction with the neutral reagent, between separate molecules in the continuum with no explicit water, each at 1 mol/L but for water, which is pure. Against eight measured equilibria, ωB97M-V's net reactions are 28 kJ/mol (109%) too favourable for the four in which HF replaces a borate's OH, and 6 (47%) off on average for the rest. Against the NBS tables (Wagman et al., J. Phys. Chem. Ref. Data 11, Suppl. 2, 1982), ωB97M-V in SMD hydrates a lone HF 14 kJ/mol (43%) too weakly, and a water 4 kJ/mol (16%) too strongly, which by itself makes the side with HF too high.", "smiles": "F + O[Si](O)(O)[AsH2] >> O[Si](O)(O)F + [AsH3]", "free_energy_at_25_C_kJ_per_mol": {"ωB97M-V": -126.4, "PBE0-D3(BJ)": -111.3, "r²SCAN-D4": -126.1, "LC-ωPBE-D3(BJ)": -117.4, "CCSD(T)": -125.3, "ωB97M-V in C-PCM": -128.8}, "energy_without_thermal_terms_by_ωB97M-V_kJ_per_mol": -117.8}, "starts_in_the_search": 9262, "series": ["Si(OH)₃ bound to a dopant, in which what changes is the group that leaves", "Si(OH)₃–AsH₂ with each etchant"], "structures_ang": {"the separate cluster": ["O 0.203 -0.043 -1.930", "Si 0.208 0.272 -0.313", "O -0.180 1.840 0.026", "O 1.807 0.113 0.031", "As -1.295 -1.162 0.819", "H -0.650 -0.115 -2.384", "H -1.116 2.091 0.067", "H 2.094 0.246 0.947", "H -0.417 -2.383 0.568", "H -0.653 -0.860 2.169"], "the reactants' complex": ["O 0.251 -1.076 -0.873", "Si 1.397 -0.569 0.197", "O 1.394 1.067 0.291", "O 1.077 -1.296 1.636", "As 3.621 -1.202 -0.306", "F -0.702 2.318 -0.415", "O -1.438 -0.919 2.529", "O -2.459 1.135 1.068", "O -0.791 0.811 -2.513", "H -0.078 -0.432 -1.554", "H 0.565 1.582 0.033", "H 0.149 -1.191 1.986", "H 3.498 -0.765 -1.762", "H 3.235 -2.645 -0.617", "H -1.989 -1.692 2.330", "H -1.820 -0.183 1.980", "H -3.147 0.815 0.465", "H -1.793 1.598 0.481", "H -0.786 1.484 -1.774", "H -0.184 1.159 -3.183"], "saddle 1": ["O 1.415 0.451 1.933", "Si 1.113 1.004 0.388", "O -0.375 1.644 0.069", "O 1.885 2.508 0.505", "As 2.234 0.008 -1.460", "F 0.079 -0.946 0.300", "O -2.758 0.278 -0.680", "O -2.154 -1.209 1.651", "O -1.035 -1.533 -1.997", "H 1.081 -0.451 2.055", "H -1.125 1.058 -0.167", "H 2.831 2.465 0.698", "H 3.543 0.772 -1.279", "H 2.737 -1.210 -0.700", "H -2.780 -0.225 0.163", "H -2.308 -0.338 -1.299", "H -1.263 -1.132 1.218", "H -2.100 -0.649 2.439", "H -0.539 -1.358 -1.153", "H -0.480 -1.136 -2.686"], "intermediate 1": ["O -1.216 0.532 -0.597", "Si 0.289 0.133 -1.276", "O 0.850 -1.452 -1.077", "O 1.158 0.586 0.174", "As 1.517 1.656 -2.677", "F -0.546 -0.387 -2.752", "O -2.204 0.263 1.937", "O 0.444 -0.356 2.635", "O 0.711 -2.839 1.346", "H -1.949 0.397 -1.217", "H 0.535 -2.040 -1.778", "H 1.197 1.544 0.302", "H 1.644 2.792 -1.668", "H 0.306 2.274 -3.364", "H -1.858 0.399 1.019", "H -2.495 1.141 2.227", "H -0.519 -0.166 2.590", "H 0.764 -0.005 1.764", "H 0.778 -2.405 0.466", "H 0.595 -2.070 1.948"], "saddle 2": ["O 2.353 2.002 -0.593", "Si 0.757 1.645 -0.327", "O -0.165 1.027 -1.530", "O 0.197 1.507 1.241", "As 1.759 -1.141 0.169", "F 0.242 3.207 -0.509", "O -1.646 -1.938 0.716", "O -2.469 0.633 1.360", "O -0.961 -1.542 -1.928", "H 2.914 1.214 -0.512", "H -0.321 0.056 -1.633", "H 0.509 0.697 1.674", "H 3.196 -0.869 0.630", "H 2.199 -1.416 -1.270", "H -0.708 -1.946 0.979", "H -1.970 -1.045 0.987", "H -2.811 0.744 2.260", "H -1.586 1.064 1.370", "H -1.269 -1.751 -1.010", "H -0.218 -2.147 -2.076"], "intermediate 2": ["O -0.587 1.766 -1.900", "Si 0.858 1.569 -1.195", "O 1.374 0.037 -1.328", "O 0.985 2.169 0.305", "As -1.221 -1.735 0.736", "F 1.840 2.521 -2.058", "O 0.089 0.847 2.437", "O -2.421 -0.163 -1.933", "O 2.155 -1.288 0.872", "H -1.256 1.024 -1.917", "H 1.735 -0.426 -0.523", "H 0.619 1.681 1.096", "H -1.986 -2.728 1.615", "H -0.427 -2.846 0.043", "H -0.245 -0.009 2.059", "H -0.693 1.262 2.833", "H -2.201 -0.738 -1.146", "H -2.321 -0.751 -2.699", "H 1.232 -1.510 1.142", "H 2.471 -0.684 1.563"], "saddle 3": ["O -0.267 -1.656 1.821", "Si -1.242 -0.465 1.303", "O -1.818 -0.879 -0.190", "O -0.611 1.008 1.290", "As -1.015 2.541 -1.342", "F -2.497 -0.538 2.323", "O 2.036 -1.563 0.433", "O 0.445 -1.472 -1.874", "O 2.134 1.126 1.133", "H 0.622 -1.713 1.367", "H -2.130 -0.135 -0.737", "H -0.785 1.642 0.264", "H -0.098 1.610 -2.144", "H -2.269 1.763 -1.763", "H 2.223 -0.613 0.624", "H 1.149 1.147 1.221", "H 0.572 -0.609 -2.300", "H -0.385 -1.359 -1.365", "H 2.327 1.720 0.392", "H 1.610 -1.555 -0.455"], "the products' complex": ["O -0.268 -2.040 -1.183", "Si 1.081 -1.116 -1.350", "O 0.828 0.430 -1.525", "O 2.181 -1.508 -0.173", "As 0.158 -0.117 2.380", "F 1.811 -1.778 -2.649", "O -1.507 1.533 -1.168", "O -2.455 -0.793 -0.151", "O 2.142 2.115 0.056", "H -1.072 -1.612 -0.792", "H -0.600 1.121 -1.352", "H 1.930 -1.193 0.714", "H -1.079 -0.931 2.742", "H -0.649 1.098 1.945", "H -1.879 1.737 -2.039", "H 0.354 0.397 3.801", "H -2.214 0.112 -0.483", "H -2.347 -0.741 0.812", "H 1.926 1.816 0.952", "H 1.659 1.469 -0.538"]}, "run_times": ["search by a learned potential (OrbMol-v2) plus a model of solvation, 2 runs (10 to 20 atoms): 170 to 1,498 s each on 16 vCPUs (AMD EPYC, Intel Xeon).", "convergence of saddles, with the descents to their ends, by B3LYP-D4 in C-PCM water, in PySCF, 3 runs (20 atoms): 334 to 541 s each on 8 vCPUs (AMD EPYC).", "relaxation of the lowest candidates by B3LYP-D4 in C-PCM water, in PySCF, 4 runs (20 atoms): 288 to 544 s each on 8 vCPUs (AMD EPYC).", "vibrations by B3LYP-D4 in C-PCM water, in PySCF, 7 runs (20 atoms): 375 to 584 s each on 16 vCPUs (AMD EPYC, Intel Xeon).", "search by a learned potential (OrbMol-v2) plus a model of solvation, 4 runs (2 to 10 atoms): 11 to 208 s each on 4 vCPUs (AMD EPYC).", "relaxation of the lowest candidates by B3LYP-D4 in C-PCM water, in PySCF, 5 runs (2 to 10 atoms): 12 to 149 s each on 4 vCPUs (AMD EPYC, Intel Xeon).", "vibrations by B3LYP-D4 in C-PCM water, in PySCF, 5 runs (2 to 10 atoms): 7 to 193 s each on 4 vCPUs (AMD EPYC, Intel Xeon).", "def2-TZVPD single points in PySCF, in four functionals in SMD water, and in ωB97M-V also in C-PCM and a vacuum, 12 runs (2 to 20 atoms): 11 to 646 s each on 4 vCPUs (AMD EPYC, Intel Xeon)."]}